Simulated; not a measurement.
{"formula": "LaGaO3", "space_group": "R-3c", "property": "large polarons", "method": {"name": "r²SCAN, by Fröhlich's model and Feynman's solution of it, from the band masses, the Born charges and the vibrations at Γ", "program": "dft", "known_error": "In our tests on six simple semiconductors and halides, the electrons' coupling lay within 20% of the value that follows from measurements in five (listed by Devreese, arXiv:cond-mat/0004497) and was half of it in CuCl (whose measured phonon we took from memory), and holes, edges of d or f bands and compounds of Pb, Bi or Po weren't tested."}, "notes": ["Masses are in electron masses, at the polar phonons' energy from each band edge, and α is the Fröhlich coupling. The model leaves out short-range forces, which can trap a carrier whatever its α.", "Here k is in the reciprocal vectors of the cell that is given.", "The remaining notes are on the crystal's structure and ground state.", "The gap in r²SCAN is typically 20 to 30% too narrow, by our tests."], "structure": {"cell": {"a": 5.531, "c": 13.351}, "sites": [["La", "6a", 0, 0, 0.25], ["Ga", "6b", 0, 0, 0], ["O", "18e", 0.4389, 0, 0.25]], "relaxed_in": "r²SCAN", "starting_structure": "a calculated one from the Materials Project"}, "values": {"electron_frohlich_coupling": 1.87, "electron_polaron_binding_meV": 124, "electron_polaron_mass_m_e": 0.71, "hole_frohlich_coupling": 3.54, "hole_polaron_binding_meV": 243, "hole_polaron_mass_m_e": 4.4, "mean_longitudinal_polar_phonon_meV": 65}, "ground_state": {"method": "r²SCAN", "program": "dft", "energy_above_hull_meV_per_atom": 0, "magnetic_order": "none"}, "notes_on_the_results": {"notes": ["ε∞ is 4.65 and ε₀ is 30.8, and 1/ε∞ − 1/ε₀, as a mean over directions, is 0.182. The longitudinal polar modes that screen most lie between 57 and 82 meV.", "Electrons, at Γ: the conductivity mass is 0.49, and α uses ⟨√m⟩² = 0.49. Summed over the polar modes, α is 1.87, and with a mean phonon of 65 meV the length √(ħ/2mω) is 10.9 Å. The polaron is bound by 124 meV, and its mass is 0.71.", "Holes, at a point near k = (0.33, 0.33, 0): the conductivity mass is 1.5, and α uses ⟨√m⟩² = 1.8. Summed over the polar modes, α is 3.54, and with a mean phonon of 65 meV the length √(ħ/2mω) is 5.7 Å. The polaron is bound by 243 meV, and its mass is 4.4. With the band's anisotropy, the coupling adds to the polaron's mass, to first order, as α = 4.80 would in a round band. By direction and band, the masses run from about 0.60 to 7.4 or more, so one mass stands for them only roughly. So heavy a carrier, with so short a length, may really be a small polaron, which this model doesn't describe. The band is no ellipsoid, and by a rough estimate its warping could change the polaron's mass by a tenth to a fifth. Another valley at Γ, 0.14 eV further from the gap, is left out.", "Each band within 0.12 eV of an edge is calculated out to 0.4 Å⁻¹ from it, and interpolated smoothly between the calculated directions. The conductivity mass is from the carriers' mean squared speed in those bands, by Boltzmann's weights. Their kT is set to two fifths of the phonons' energy, so that a parabolic band's current would be carried at that energy.", "For the coupling and the range of masses, a band is taken as a parabola in each direction, which understates α and the polaron's mass where it flattens further out. Where it doesn't reach the phonons' energy, the parabola is fitted where it comes nearest to that, and is rough. In the coupling, a split-off band counts by its Boltzmann factor at 300 K, or is left out if it's over 0.04 eV away and flat in some direction. A polaron's mass is the conductivity mass times the factor that Feynman's whole solution gives for the ellipsoid that best fits its band."]}, "run_times": {"this_property": ["r²SCAN DFPT Γ-point phonons, permittivity and Born charges with their ground state (10 atoms, 80 k-points, 96-point k-mesh for the field's response in a reduced basis): 2.2 min on 16 vCPUs (Intel Xeon).", "r²SCAN single point with band energies, 5 runs (10 atoms, 80 k-points): from 2 s (bands at 1 k-point) to 26 s (bands at 197 k-points) on 4 vCPUs, summing to 44 s.", "r²SCAN single point with band energies (10 atoms, 80 k-points, bands at 197 k-points): 4 s on 16 vCPUs (AMD EPYC).", "Together these used 39 vCPU-minutes."]}}